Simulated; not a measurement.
{"formula": "ZnNiCr4S8", "space_group": "F-43m", "property": "band gap and magnetic moments under pressure", "method": {"name": "r²SCAN, from cells of slightly less and more volume with the shape and atoms relaxed, at 0 K", "program": "dft", "known_error": "In our tests of r²SCAN on nine mostly stiff crystals without moments, the gap's dE/d ln V was on average 1.0 eV from the measured one and its dE/dP 7 meV per GPa, though a soft crystal's error per GPa can be many times that, and those tests say nothing of a magnet's slopes."}, "notes": ["The remaining notes are on the crystal's structure and ground state.", "r²SCAN's large moments can open a gap in a chalcogenide or pnictide of Fe, Co or Ni that is really a metal, as FeSe is, though a real gap may also be over twice as wide.", "r²SCAN can choose the wrong magnetic order, or give one to a crystal that really has none."], "caution": "Some of these results are doubtful; see the notes after them.", "values": {"gap_slope_with_pressure_meV_per_GPa": -21.6, "gap_slope_with_log_volume_eV": 2.0, "least_direct_gap_slope_with_log_volume_eV": 2.43, "log_moment_slope_with_log_volume": 0.49, "hydrostatic_bulk_modulus_GPa": 92.3}, "structure": {"cell": {"a": 9.935}, "sites": [["Zn", "4a", 0, 0, 0], ["Ni", "4c", 0.25, 0.25, 0.25], ["Cr", "16e", 0.6243, 0.6243, 0.6243], ["S", "16e", 0.3824, 0.3824, 0.3824], ["S", "16e", 0.8654, 0.8654, 0.8654]], "relaxed_in": "r²SCAN", "starting_structure": "a calculated one, made by putting other elements into a structure from the Materials Project or the Crystallography Open Database and relaxing it with the learned potential PET-OMat"}, "ground_state": {"method": "r²SCAN", "program": "dft", "energy_above_hull_meV_per_atom": 3, "band_gap_eV": 0.33, "magnetic_order": "ferrimagnetic"}, "notes_on_the_results": {"notes": ["With 1% less and more volume (steps of 0.01 in ln V), and the shape and atoms relaxed, in the same magnetic order, the pressure changes by +0.94 and −0.90 GPa, which is a bulk modulus of 92.3 GPa.", "The r²SCAN gap changes by −20 meV when squeezed and by +19 meV when stretched, so dE/d ln V is 2.00 eV and dE/dP is −21.6 meV per GPa.", "The least direct gap changes by −25 meV when squeezed and by +24 meV when stretched, so its dE/d ln V is 2.43 eV and its dE/dP is −26.3 meV per GPa.", "The integral of the spin density's size, which is 1.06 μB per atom, changes by −0.49% when squeezed and by +0.49% when stretched, so d ln m/d ln V is 0.49. The net moment doesn't change.", "In this method a strain lowers the structure's energy, so it is mechanically unstable, and these results are for it with its symmetry kept.", "The remaining notes are on the crystal's structure and ground state.", "A distortion to a lower symmetry strains the crystal by up to 1.3% and shifts atoms by up to 0.05 Å, which is averaged out in the structure that is given."]}, "run_times": {"this_property": ["r²SCAN relaxation in a fixed cell, 5 runs (28 atoms, 108 k-points, spin-polarised): from 39 s (1 step) to 74 s (4 steps) on 16 vCPUs (AMD EPYC), summing to 4.5 min.", "r²SCAN single point, 3 runs (14 atoms, 196 k-points, spin-polarised): 15 to 16 s each on 16 vCPUs (AMD EPYC), summing to 46 s.", "r²SCAN single point with band energies, 3 runs (14 atoms, 196 k-points, spin-polarised): from 15 s (bands at 15 k-points) to 23 s (bands at 28 k-points) on 16 vCPUs (AMD EPYC), summing to 60 s.", "Together these used 1.7 vCPU-hours."]}}